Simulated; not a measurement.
{"formula": "ScSbO4", "space_group": "P2_1/c", "property": "elastic stiffness", "method": {"name": "r²SCAN, from the stresses under strains of about 1% with the atoms relaxed, at 0 K", "program": "dft", "known_error": "In our tests of r²SCAN on semiconductors and insulators without moments, the bulk modulus was typically 6% from the measured one (167 crystals), and the shear modulus 4%, mostly too high (57)."}, "notes": ["The constants are the independent ones, in Voigt's notation, with x along a and y in the plane of a and b.", "The first three moduli are a polycrystal's, as Hill's means of Reuss's and Voigt's bounds, and they give the sound speeds and the Debye temperature. The hydrostatic bulk modulus is a single crystal's, in the limit of zero pressure. The minimum conductivity is Cahill's estimate of what vibrations alone would carry in the same solid fully disordered, at high temperature, and isn't the crystal's.", "An elastically stable crystal can still have unstable vibrations.", "The values leave out spin–orbit coupling.", "The remaining notes are on the crystal's structure and ground state.", "The gap in r²SCAN is typically 20 to 30% too narrow, by our tests."], "structure": {"cell": {"a": 5.707, "b": 4.729, "c": 5.656, "beta": 111.65}, "sites": [["Sc", "2a", 0, 0, 0], ["Sb", "2d", 0.5, 0, 0.5], ["O", "4e", 0.1703, 0.18, 0.3637], ["O", "4e", 0.3566, 0.7119, 0.6685]], "relaxed_in": "r²SCAN", "starting_structure": "a calculated one from the Open Quantum Materials Database"}, "values": {"bulk_modulus_GPa": 195, "shear_modulus_GPa": 103, "young_modulus_GPa": 263, "poisson_ratio": 0.28, "elastically_stable": true, "elastic_constants_GPa": {"C11": 307, "C12": 154, "C13": 128, "C22": 254, "C23": 142, "C33": 368, "C44": 140, "C55": 101, "C66": 169, "C15": 41.8, "C25": -16.0, "C35": 29.6, "C46": -45.0}, "density_g_per_cm3": 5.4, "hydrostatic_bulk_modulus_GPa": 193, "bulk_modulus_bounds_GPa": [193, 198], "shear_modulus_bounds_GPa": [90.9, 116], "universal_anisotropy_index": 1.4, "bulk_over_shear_modulus": 1.89, "young_moduli_along_x_y_z_GPa": [185, 141, 271], "linear_compressibilities_along_x_y_z_per_TPa": [1.77, 2.04, 1.38], "longitudinal_sound_speed_km_per_s": 7.85, "transverse_sound_speed_km_per_s": 4.37, "mean_sound_speed_km_per_s": 4.87, "debye_temperature_K": 636, "minimum_lattice_thermal_conductivity_W_per_m_K": 1.8}, "ground_state": {"method": "r²SCAN", "program": "dft", "energy_above_hull_meV_per_atom": 0, "magnetic_order": "none"}, "run_times": {"this_property": ["r²SCAN relaxation in a fixed cell for the elastic constants, 8 runs (12 atoms, 120 k-points): from 5 s (3 steps) to 16 s (4 steps) on 16 vCPUs, summing to 77 s."]}}